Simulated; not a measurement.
{"formula": "La2Rh2Zn15", "space_group": "R-3m", "property": "electric field gradients and quadrupole couplings", "method": {"name": "r²SCAN", "program": "dft", "known_error": "In our tests on 74 crystals, 83 quadrupole couplings of various elements lay typically 10% from the measured ones, and within 25% four times in five, though small ones can be far off."}, "notes": ["The gradients are for atoms at rest. Vzz is the tensor's principal value of largest size. A coupling is the size of eQVzz/h, for the isotope's tabulated quadrupole moment Q (Stone, IAEA, INDC(NDS)-0833, 2021). A site's number counts its element's sites in the structure's order."], "caution": "Some of these results are doubtful; see the notes after them.", "values": {"sites": {"La": {"Vzz_1e21_V_per_m2": -1.75, "asymmetry": 0.0, "Vzz_axis": "along c (towards a neighbouring Rh)", "isotope": "139La", "quadrupole_coupling_size_MHz": 8.72, "highest_NQR_line_MHz": 1.87}, "Rh": {"Vzz_1e21_V_per_m2": 3.05, "asymmetry": 0.0}, "Zn1": {"Vzz_1e21_V_per_m2": 4.16, "asymmetry": 0.89, "isotope": "67Zn", "quadrupole_coupling_size_MHz": 12.3, "highest_NQR_line_MHz": 3.31}, "Zn2": {"Vzz_1e21_V_per_m2": -1.93, "asymmetry": 0.48, "isotope": "67Zn", "quadrupole_coupling_size_MHz": 5.7, "highest_NQR_line_MHz": 1.64}, "Zn3": {"Vzz_1e21_V_per_m2": -2.57, "asymmetry": 0.65, "isotope": "67Zn", "quadrupole_coupling_size_MHz": 7.58, "highest_NQR_line_MHz": 2.12}}}, "structure": {"cell": {"a": 9.051, "c": 12.984}, "sites": [["La", "6c", 0, 0, 0.3355], ["Rh", "6c", 0, 0, 0.1106], ["Zn", "9d", 0.5, 0, 0.5], ["Zn", "18f", 0.2773, 0, 0], ["Zn", "18h", 0.1659, 0.8341, 0.1795]], "relaxed_in": "r²SCAN", "starting_structure": "a calculated one from the Alexandria database"}, "ground_state": {"method": "r²SCAN", "program": "dft", "energy_above_hull_meV_per_atom": 28, "magnetic_order": "none"}, "notes_on_the_results": {"notes": ["At Rh, Zn1, Zn2 and Zn3, a coarser mesh of k-points may change the gradient by up to a quarter, or by 0.04 × 10²¹ V/m² where it is small.", "Where the asymmetry is near 1, Vzz's sign and axis say little."]}, "run_times": {"this_property": ["r²SCAN single point with electric field gradients, 2 runs (19 atoms): 19 s (400 k-points) and 26 s (720 k-points) on 16 vCPUs (AMD EPYC)."]}}